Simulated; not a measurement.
{"formula": "ScRh4ZnIn2", "space_group": "P4/mmm", "property": "orbital make-up of the electronic states", "method": {"name": "r²SCAN, with Löwdin's projections of the states", "program": "our DFT code", "known_error": "In our tests on 61 crystals, our DFT code and VASP agreed within 0.05 eV on a centre and 1 point on a share nine times in ten, but another choice of orbitals often changes a share by 10 to 60% of itself, and typically moves a centre by 0.1 eV, or by 0.3 for an early metal's d and 0.7 for a metal's p."}, "notes": ["Our DFT code projects the states on free atoms' orbitals, made orthogonal by Löwdin's method, and our own script averages over energy, so counts and shares are approximate.", "A shell's centre is the mean energy of the middle 80% of its filled states, over all its element's atoms, and its marks are the means around their 10% and 90% points. Its count includes its share of the bonds, so a formally empty shell has one too.", "In our tests against measurement (in arXiv:1505.05245 and arXiv:2007.11150), r²SCAN put the d states of Zn and Cd 1.6 to 3.2 eV too high.", "Energies are from the Fermi level, and states are counted down to −12 eV, or −17 for Sc 3d, Zn 3d, In 5s and In 5p. A shell may have gaps between its marks, so its centre is a mean and needn't be a level. Weight in a distant band can pull a mark far out, and the centre too.", "Densities of states are of both spins, and are converged to about 5%, except beside narrow peaks and in dips. Those at the Fermi level are averaged over about 0.1 eV, so beside a steep edge they take in its tail.", "The rest of the states lies in shells that aren't named, such as most elements' outer s, or in no orbital, as between the atoms. Most metals' empty p shells aren't projected on, so their neighbours' counts and shares take in part of that weight.", "The d shell of Sc is wide enough to take in part of the neighbours' states, so its weight in the filled states and at the Fermi level can be too high.", "These states are calculated without spin–orbit coupling, which would split In 5p."], "structure": {"cell": {"a": 4.442, "c": 6.321}, "sites": [["Sc", "1a", 0, 0, 0], ["Rh", "4i", 0, 0.5, 0.2581], ["Zn", "1d", 0.5, 0.5, 0.5], ["In", "1b", 0, 0, 0.5], ["In", "1c", 0.5, 0.5, 0]], "relaxed_in": "r²SCAN", "starting_structure": "a calculated one from the Open Quantum Materials Database"}, "values": {"filled_shells": {"Sc 3d": {"electrons_per_atom": 1.7, "centre_eV": -2.63, "lower_mark_eV": -5.3, "upper_mark_eV": -0.8}, "Rh 4d": {"electrons_per_atom": 8.5, "centre_eV": -2.34, "lower_mark_eV": -4.1, "upper_mark_eV": -1.1}, "Zn 3d": {"electrons_per_atom": 10.0, "centre_eV": -7.05, "lower_mark_eV": -7.3, "upper_mark_eV": -6.4}, "In 5s": {"electrons_per_atom": 1.1, "centre_eV": -6.55, "lower_mark_eV": -8.2, "upper_mark_eV": -2.4}, "In 5p": {"electrons_per_atom": 2.2, "centre_eV": -3.48, "lower_mark_eV": -6.1, "upper_mark_eV": -1.0}}, "states_at_the_fermi_level_per_eV_per_atom": 0.17, "mean_states_per_eV_per_atom_in_ranges_from_the_fermi_level": {"−1.5 to 0 eV": 0.84, "−0.3 to 0 eV": 0.25, "0 to 0.3 eV": 0.15, "0 to 1.5 eV": 0.4}, "shares_at_the_fermi_level_percent": {"Rh 4d": 55, "In 5p": 18, "Sc 3d": 12, "In 5s": 3, "Zn 3d": 1, "the rest": 11}, "states_at_the_fermi_level_per_eV_per_atom_of_its_element": {"Sc 3d": 0.16, "Rh 4d": 0.19, "Zn 3d": 0.01, "In 5s": 0.024, "In 5p": 0.12}}, "ground_state": {"method": "r²SCAN", "program": "our DFT code", "energy_above_hull_meV_per_atom": 0, "magnetic_order": "none"}, "notes_on_the_results": {"notes": ["Within 1.5 eV of the Fermi level the density of states, per eV and atom and averaged over about 0.1 eV, is highest (1.79) at −1.25 eV. Within 1.5 eV of the Fermi level it is lowest (0.15) at +0.10 eV."]}, "run_times": {"this_property": ["Our DFT code, r²SCAN single point with density of states (8 atoms, 384 k-points, 2,475-point k-mesh for the density of states): 11 s on 16 vCPUs (AMD EPYC)."]}}